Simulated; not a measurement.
{"formula": "Zr2Ni", "space_group": "I4/mcm", "property": "the thermal expansion, the Grüneisen parameter, and the volume and bulk modulus when warm", "method": {"name": "quasi-harmonic phonons, starting from the crystal as relaxed in r²SCAN", "program": "The DFT code; the learned potential PET-OMAD; the learned potential PET-MAD; the learned potential PET-OMat", "settings": {"functional": "PBEsol", "axes": false}, "run_in": "PBEsol", "by_quantity": ["bulk modulus: PBEsol, Reuss's bound at 300 K, on the crystal relaxed again in that", "Grüneisen parameter: PBEsol, quasi-harmonic to first order, at 300 K, on the crystal relaxed again in that", "heat capacity: PBEsol, quasi-harmonic to first order, at constant pressure, with the electrons' part, if any, at 300 K, on the crystal relaxed again in that", "linear thermal expansion: PBEsol, quasi-harmonic to first order, at 300 K, on the crystal relaxed again in that; a mean over directions", "mean linear thermal expansion: PBEsol, quasi-harmonic to first order, on the crystal relaxed again in that; a mean over directions"], "in_general": "Phonons at a few wavevectors are calculated with the crystal pulled and pushed, after relaxing it in the chosen functional. Grüneisen's relation gives the expansion, at the volume of 0 K. Further anharmonicity and magnetic disorder are left out. For 50 simple crystals at 300 K, PBEsol and r²SCAN were typically 5–10% off measurement, and one time in ten a quarter off (Adachi, 2009; Corruccini and Gniewek, 1961; others). The DFT code gives the forces and stresses. Our own scripts take the compliance and the phonons by finite differences, and sum over the modes. Learned potentials, on structures that they relaxed, usually guide the choice of wavevectors and swelling.", "caveats": ["Learned potentials only chose its wavevectors and screened its stability.", "Here the full approximation takes each frequency as a straight line in the strain. In our test on seven cubic crystals, a fifth to a third of its rise over the first-order value came from that simplification.", "This first-order formula was chosen here over the full quasi-harmonic one because it matched measured expansions better, and this crystal may have been among those compared."]}, "structure": {"cell": {"a": 6.472, "c": 5.245}, "sites": [["Zr", "8h", 0.1644, 0.6644, 0], ["Ni", "4a", 0, 0, 0.25]], "relaxed_in": "r²SCAN", "starting_structure": "a measured one from the Crystallography Open Database"}, "values": {"mean_linear_thermal_expansion_at_300_K_by_PBEsol_in_10⁻⁶/K": 10.7, "mean_linear_thermal_expansion_from_300_to_1000_K_by_PBEsol_in_10⁻⁶/K": 11.4, "mean_Grüneisen_parameter_at_300_K_by_PBEsol": 1.77, "thermal_pressure_coefficient_at_300_K_by_PBEsol_in_MPa/K": 4.08, "Reuss_bulk_modulus_at_300_K_by_PBEsol_in_GPa": "124.2 (and 128.4 at 0 K without vibrations)", "heat_capacity_at_constant_pressure_at_300_K_by_PBEsol_in_J/(K·mol_of_atoms)": 25.0, "volume_at_300_K_with_vibrations_by_PBEsol_in_Å³_per_atom": "17.87 (and 17.68 without them)", "mean_linear_thermal_expansion_at_300_K_in_the_full_quasi-harmonic_approximation_by_PBEsol_in_10⁻⁶/K": 11.3, "share_of_the_positive_part_of_the_expansion_at_300_K_that_modes_with_a_negative_Grüneisen_parameter_cancel_by_PBEsol_in_%": 0}, "notes_on_the_results": {"notes": ["Thermal expansion, quasi-harmonic to first order, in the DFT code with PBEsol, after relaxing the crystal again in that method, to 17.68 Å³ per atom. The calculation is without spin, as the crystal had no moments in r²SCAN. The phonons are frozen waves at 2 special wavevectors, in supercells of up to 12 atoms, with the crystal pulled and pushed by up to 0.8%. The wavevectors were chosen by the learned potentials PET-OMAD and PET-MAD, which give 12.3 and 8.4 × 10⁻⁶/K for the mean coefficient, on structures that the potentials relaxed and DFT didn't. In our tests such a set typically missed a denser one's mean coefficient by 1%, and one time in ten by 4%.", "At 300 K the mean linear coefficient is 10.7 × 10⁻⁶/K. The mean coefficient is 7.6 at 100 K, 10.0 at 200 K, 11.0 at 400 K, 11.2 at 500 K, 11.5 at 700 K, 11.8 at 1000 K and 12.1 at 1300 K, and averages 11.4 from 300 to 1000 K. The modes and the stiffness are kept as at 0 K, so a real crystal's coefficient usually rises further when hot.", "At 300 K the coefficient is the mean Grüneisen parameter, 1.77, times the heat capacity, 2.30 J/(K cm³), over three times the bulk modulus, 127.0 GPa by Reuss's bound, all at the volume that zero-point motion gives at 0 K. The first two multiply to the thermal pressure coefficient, by which the pressure rises at fixed volume: 4.08 MPa/K. The full quasi-harmonic approximation, which lets the crystal soften as it swells, gives 11.3 × 10⁻⁶/K, which is no surer. Here the full approximation takes each frequency as a straight line in the strain. In our test on seven cubic crystals, a fifth to a third of its rise over the first-order value came from that simplification.", "The lowest third of the modes, at 97 cm⁻¹ on average and with 82% of their kinetic energy on Zr, have a Grüneisen parameter of 1.68, and add 3.4 × 10⁻⁶/K to the mean coefficient. For the middle third (149 cm⁻¹, 81% on Zr) those are 1.53 and 3.0, and for the highest (191 cm⁻¹, 63% on Ni) 2.14 and 4.1. In our test, a finer set of wavevectors typically moved such a parameter by under 0.1, but by up to 0.4, and a frequency by up to 6%. The electrons add 0.3 × 10⁻⁶/K to the mean coefficient. No mode at these wavevectors has a negative Grüneisen parameter.", "Zero-point motion changes the static crystal's volume by +0.35%, and warming to 300 K by a further +0.69%, which makes 17.87 Å³ per atom. That takes the bulk modulus from the static crystal's 128.4 GPa to 124.2. The heat capacity at 300 K is 24.6 J/(K·mol of atoms) at constant volume, and 25.0 at constant pressure. Of each, 0.7 is the electrons'.", "The calculated modes' frequencies follow, in cm⁻¹ at the volume of 0 K, with each one's Grüneisen parameter under an even pressure in brackets. At q = (1/2, 1/2, 0), which stands for 50.0% of the zone: 59 (3.16), 75 (1.84), 83 (1.72), 85 (0.99), 133 (2.10), 133 (1.90), 139 (1.43), 141 (1.34), 147 (0.76), 151 (1.36), 156 (2.08), 158 (1.53), 171 (2.27), 177 (1.33), 180 (1.57), 197 (2.15), 204 (2.37), 223 (2.69). At q = (1/2, 0, 1/2), which stands for 50.0% of the zone: 2 × 82 (1.74), 2 × 94 (1.79), 2 × 121 (1.11), 2 × 133 (1.09), 2 × 158 (1.85), 2 × 160 (1.61), 2 × 181 (2.13), 2 × 191 (2.27), 2 × 197 (2.24). Here q is in the reciprocal axes of the conventional cell.", "In DFT the crystal is stable at the wavevectors that were calculated, near the volume that zero-point motion gives it, and hasn't been tested elsewhere. The electrons are smeared by 0.25 eV, which can hide an instability that comes from states near the Fermi level. The crystal is stable throughout the zone in the learned potentials PET-OMAD, PET-MAD and PET-OMat, on structures that the potentials relaxed and DFT didn't. Left out are defects, melting and other changes of phase, and any anharmonicity beyond the modes' shift with strain."], "on_the_method": {"caveats": ["The wavevectors were chosen by the learned potentials PET-OMAD and PET-MAD, which give 12.3 and 8.4 × 10⁻⁶/K for the mean coefficient, on structures that the potentials relaxed and DFT didn't. In our tests such a set typically missed a denser one's mean coefficient by 1%, and one time in ten by 4%.", "For the middle third (149 cm⁻¹, 81% on Zr) those are 1.53 and 3.0, and for the highest (191 cm⁻¹, 63% on Ni) 2.14 and 4.1. In our test, a finer set of wavevectors typically moved such a parameter by under 0.1, but by up to 0.4, and a frequency by up to 6%."]}}, "run_times": {"this_calculation": ["PBEsol single point, 28 runs: from 2 s (6 atoms, 96 k-points) to 60 s (12 atoms, 168 k-points) on 4 vCPUs, summing to 16 min.", "PBEsol relaxation, 2 runs (6 atoms): 26 s (7×7×7 k-mesh, 6 steps) and 43 s (864 k-points, 5 steps) on 4 vCPUs.", "The learned potential PET-OMAD, relaxation, and quasi-harmonic phonons in supercells (6-atom unit cell): 36 s on 4 vCPUs (Intel Xeon).", "The learned potential PET-MAD, relaxation, and quasi-harmonic phonons in supercells (6-atom unit cell): 55 s on 4 vCPUs (Intel Xeon).", "The learned potential PET-OMat, relaxation, and quasi-harmonic phonons in supercells (6-atom unit cell): 36 s on 4 vCPUs (Intel Xeon).", "Together these used 77 vCPU-minutes."]}}